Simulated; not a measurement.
{"formula": "Eu9MgB20O41S2", "space_group": "P6_3/m", "property": "magnetic order and moments", "units": {"net spin moment": "μB per formula unit", "spin moment of Eu": "μB"}, "notes": ["An atom's calculated moment is the spin within a sphere whose radius is about 0.4 of its shortest bond. That isn't what is measured: in an ionic crystal it leaves out part of the ion's spin, a tenth in one test. So no difference from a measured moment is worked out.", "A ground state's magnetic order is among collinear orders.", "A ground state's net spin moment is of the spins alone.", "A ground state's spin moment of Eu is of the spin within an atomic sphere.", "A hybrid's magnetic order is among a few collinear orders from r²SCAN's search.", "The starting structure is a measured one from the Crystallography Open Database, with 146 atoms in the primitive cell.", "Each ground state has the lowest of a few collinear magnetic orders, which needn't be the real crystal's.", "A method without structure_from relaxed the crystal itself. Its time sums all of its runs on this crystal, with any search of magnetic orders. A method with structure_from starts from that ground state, whose runs its time leaves out, and so does one with relaxed_again_from, which then relaxes the crystal by its own method. Runs on elements and free atoms, which many crystals share, are mostly left out too. Machines differ, so like runs' times can differ severalfold. K-points are counted before symmetry."], "notes_on_several_methods": [{"methods": ["LDA", "BLYP", "PBE", "PBEsol", "revPBE", "RPBE", "PBE+D3", "revPBE+D3", "r²SCAN", "r²SCAN+D3", "r²SCAN+D4", "r²SCAN+rVV10"], "note": "The ground state's runs didn't search the filling of the open d or f shell, so a state of lower energy, perhaps with a gap, may have been missed."}], "calculated": {"the local density approximation": [{"method": "LDA", "program": "our DFT code", "qualified_as": {"magnetic order": "undecided"}, "values": {"magnetic order": "ferromagnetic", "net spin moment": 57.0, "spin moment of Eu": 6.3}, "vCPU_hours": 119, "longest_run": "Our DFT code, LDA single point (146 atoms, 32 k-points, spin-polarised, light settings): 12 min on 16 vCPUs (Intel Xeon)"}], "GGAs": [{"method": "BLYP", "program": "our DFT code", "qualified_as": {"magnetic order": "undecided"}, "values": {"magnetic order": "ferromagnetic", "net spin moment": 57.0, "spin moment of Eu": 6.36}, "vCPU_hours": 133, "longest_run": "Our DFT code, BLYP single point (146 atoms, 32 k-points, spin-polarised, light settings): 16 min on 16 vCPUs (Intel Xeon)"}, {"method": "PBE", "program": "our DFT code", "qualified_as": {"magnetic order": "undecided"}, "values": {"magnetic order": "ferromagnetic", "net spin moment": 57.0, "spin moment of Eu": 6.34}, "vCPU_hours": 127, "longest_run": "Our DFT code, PBE single point with band energies (146 atoms, 72 k-points, bands at 48 k-points, spin-polarised): 24 min on 16 vCPUs (Intel Xeon)"}, {"method": "PBEsol", "program": "our DFT code", "qualified_as": {"magnetic order": "undecided"}, "values": {"magnetic order": "ferromagnetic", "net spin moment": 57.0, "spin moment of Eu": 6.32}, "vCPU_hours": 121, "longest_run": "Our DFT code, PBEsol single point (146 atoms, 32 k-points, spin-polarised, light settings): 13 min on 16 vCPUs (Intel Xeon)"}, {"method": "revPBE", "program": "our DFT code", "qualified_as": {"magnetic order": "undecided"}, "values": {"magnetic order": "ferromagnetic", "net spin moment": 57.0, "spin moment of Eu": 6.36}, "vCPU_hours": 112, "longest_run": "Our DFT code, revPBE single point (146 atoms, 32 k-points, spin-polarised, light settings): 13 min on 16 vCPUs (Intel Xeon)"}, {"method": "RPBE", "program": "our DFT code", "qualified_as": {"magnetic order": "undecided"}, "caution": "Some of these results are doubtful; see the notes after them.", "values": {"magnetic order": "ferromagnetic", "net spin moment": 57.0, "spin moment of Eu": 6.37}, "vCPU_hours": 136, "longest_run": "Our DFT code, RPBE single point (146 atoms, 32 k-points, spin-polarised, light settings): 14 min on 16 vCPUs (Intel Xeon)", "notes_on_the_results": {"notes": ["Its relaxation moved far from the starting structure, so its bonding may differ from the real crystal's."]}}], "GGAs with dispersion forces": [{"method": "PBE+D3", "program": "our DFT code", "qualified_as": {"magnetic order": "undecided"}, "values": {"magnetic order": "ferromagnetic", "net spin moment": 57.0, "spin moment of Eu": 6.33}, "vCPU_hours": 114, "longest_run": "Our DFT code, PBE+D3 single point (146 atoms, 32 k-points, spin-polarised, light settings): 13 min on 16 vCPUs (Intel Xeon)"}, {"method": "revPBE+D3", "program": "our DFT code", "qualified_as": {"magnetic order": "undecided"}, "values": {"magnetic order": "ferromagnetic", "net spin moment": 57.0, "spin moment of Eu": 6.34}, "vCPU_hours": 119, "longest_run": "Our DFT code, revPBE+D3 single point (146 atoms, 32 k-points, spin-polarised, light settings): 13 min on 16 vCPUs (Intel Xeon)"}], "meta-GGAs": [{"method": "r²SCAN", "program": "our DFT code", "qualified_as": {"magnetic order": "undecided"}, "values": {"magnetic order": "ferromagnetic", "net spin moment": 57.0, "spin moment of Eu": 6.36}, "vCPU_hours": 128, "longest_run": "Our DFT code, r²SCAN single point with band energies (146 atoms, 72 k-points, bands at 48 k-points, spin-polarised): 14 min on 16 vCPUs (AMD EPYC)"}, {"method": "r²SCAN+D3", "program": "our DFT code", "qualified_as": {"magnetic order": "undecided"}, "values": {"magnetic order": "ferromagnetic", "net spin moment": 57.0, "spin moment of Eu": 6.35}, "vCPU_hours": 154, "longest_run": "Our DFT code, r²SCAN+D3 single point (146 atoms, 32 k-points, spin-polarised, light settings): 23 min on 16 vCPUs (Intel Xeon)"}, {"method": "r²SCAN+D4", "program": "our DFT code", "qualified_as": {"magnetic order": "undecided"}, "values": {"magnetic order": "ferromagnetic", "net spin moment": 57.0, "spin moment of Eu": 6.35}, "vCPU_hours": 137, "longest_run": "Our DFT code, r²SCAN+D4 single point (146 atoms, 32 k-points, spin-polarised, light settings): 18 min on 16 vCPUs (Intel Xeon)"}, {"method": "r²SCAN+rVV10", "program": "our DFT code", "qualified_as": {"magnetic order": "undecided"}, "values": {"magnetic order": "ferromagnetic", "net spin moment": 57.0, "spin moment of Eu": 6.35}, "vCPU_hours": 136, "longest_run": "Our DFT code, r²SCAN+rVV10 single point (146 atoms, 32 k-points, spin-polarised, light settings): 21 min on 16 vCPUs (Intel Xeon)"}], "hybrid functionals": [{"method": "r²SCANh", "program": "our DFT code", "qualified_as": {"magnetic order": "its energy against the other sort of order wasn't established"}, "values": {"magnetic order": "ferromagnetic", "net spin moment": 57.0, "spin moment of Eu": 6.41}, "vCPU_hours": 1821, "longest_run": "Our DFT code, r²SCANh relaxation, unfinished (146 atoms, 4 k-points, spin-polarised): 10 h on 32 vCPUs (Intel Xeon)"}]}, "without_a_value": [{"methods": ["SCAN in VASP"], "why": "Our set-up doesn't run it."}, {"methods": ["AM05 in VASP", "BEEF-vdW in VASP", "vdW-DF2 in VASP", "rev-vdW-DF2 in VASP", "optB86b-vdW in VASP", "optB88-vdW in VASP", "vdW-DF-cx in VASP", "vdW-DF3-opt2 in VASP", "rVV10 in VASP", "LAK in VASP", "r²SCAN in VASP", "HSE06 in our DFT code", "HSE06+D3 in our DFT code", "PBE0 in our DFT code", "B3LYP in our DFT code", "r²SCAN0 in our DFT code"], "why": "It gave no result. It was stopped before it finished."}, {"methods": ["HSEsol in our DFT code"], "why": "It gave no result. The electrons did not reach self-consistency."}, {"methods": ["revTPSS in VASP"], "why": "Our set-up doesn't run it."}, {"methods": ["MS2 in VASP"], "why": "Our set-up doesn't run it."}, {"methods": ["OFR2 in VASP"], "why": "Our set-up doesn't run it."}]}